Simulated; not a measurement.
{"formula": "TlAuSe", "space_group": "Imma", "property": "optical response and colour of a metal", "method": {"name": "r²SCAN+rVV10", "program": "dft", "known_error": "In our tests on 21 metals, its reflectance near 633 nm missed the measured one by 4 percentage points in the median, but by 19 to 28 in copper, TiN and AuAl₂, and in an earlier test by 38 in VN."}, "notes": ["The spectrum is that of independent particles, without local fields or spin–orbit coupling. The free electrons' damping isn't calculated, but taken as 0.1 eV. The transitions between bands are smeared by 0.1 eV, and their lifetimes, which would smooth peaks and dips, are left out.", "A reflectance is a flat surface's at normal incidence, and the colour is that of its mirror reflection in daylight. They and ε are means over polarisations. The film is free-standing and has that mean ε, and the sunlight is AM1.5G. The sphere is far smaller than the wavelength, and a value for a range is a mean over photon energy.", "r²SCAN+rVV10 puts the filled d bands of Au too high, so any transitions from them begin too low, in a true metal by some tenths of an eV."], "caution": "Some of these results are doubtful; see the notes after them.", "values": {"unscreened_plasma_energy_of_free_electrons_eV": null, "polarisation_of_plasmon_and_onset": "none, as they are those of the mean ε", "lowest_plasmon_eV": null, "interband_onset_eV": 0.43, "reflectance_percent": {"450 nm": 44, "550 nm": 43, "633 nm": 40, "650 nm": 40}, "permittivity_at_633_nm": {"ε1": 16, "ε2": 8.8}, "interband_ε2": {"0.5 eV": 1.5, "0.75 eV": 3.0, "1 eV": 3.6, "1.25 eV": 4.9, "1.5 eV": 4.9, "2 eV": 9.1, "3 eV": 15, "5 eV": 7.6}, "colour_CIELAB": {"L*": 71, "a*": -1, "b*": -2, "C*": 2}, "sunlight_absorbed_by_an_opaque_piece_percent": 60, "daylight_through_a_10_nm_film_percent": 30, "width_of_hyperbolic_range_eV": 0.0, "absorption_of_a_small_sphere_in_water_um2_per_um3": {"400 to 700 nm": 7.9, "700 to 1350 nm": 1.9}, "mean_interband_ε2_from_800_to_2500_nm": 3.8}, "structure": {"cell": {"a": 6.47, "b": 8.98, "c": 5.636}, "sites": [["Tl", "4a", 0, 0, 0], ["Au", "4c", 0.25, 0.25, 0.25], ["Se", "4e", 0, 0.25, 0.5761]], "relaxed_in": "r²SCAN+rVV10", "starting_structure": "a calculated one from the Alexandria database"}, "ground_state": {"method": "r²SCAN+rVV10", "program": "dft", "energy_above_hull_meV_per_atom": 17, "magnetic_order": "none"}, "notes_on_the_results": {"notes": ["In this method it is a semimetal, whose few free carriers depend on how the Fermi level is smeared. Their plasma energy comes out about 0.6 eV (0.6 along a, 0.6 along b and 0.7 along c), which is too rough to count as a value, and the plasmon gets none either.", "Up to 8 eV, the mean ε₂ of the transitions between bands has a local peak of 17 at 3.2 eV. It first reaches 1 at 0.43 eV.", "At 633 nm, depending on the polarisation, it reflects 42% along a, 41% along b and 37% along c, a contrast of 6 points by the unrounded values.", "The absorption of a small sphere of it in water has no strong, clear peak between 0.5 and 5 eV, but rises to 61 μm² per μm³ by 5 eV. The sphere's plasmon needs ε₁ near −3.5 and a small ε₂.", "From 3.31 eV to 5.73 eV, ε₁ is negative for one polarisation and positive for another. But to count as hyperbolic it has to be larger in size than ε₂ in both, and no such range is 0.05 eV wide. Within that stretch it comes nearest at 4.08 eV, where ε is −3.7 + 11i along a, −2.1 + 7.3i along b and 3.6 + 12i along c."]}, "run_times": {"this_property": ["r²SCAN+rVV10 single point with independent-particle optics (6 atoms, 384 k-points, 95 bands, k·p interpolation between the k-points): 96 s on 4 vCPUs (Intel Xeon)."]}}